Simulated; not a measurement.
{"formula": "ScCo2Zn", "space_group": "Cmcm", "property": "relaxed structure and formation energy", "method": {"name": "r²SCAN", "program": "dft", "known_error": "On magnetic metals in our tests, it missed measured formation enthalpies by 0.08 eV per atom and volumes by 2% on average. Its competing phases and elements may have used any of our builds. Put on one zero, their energies agreed within 0.13 meV per atom in nine of ten, but about one magnetic run in fifty ended in another state."}, "notes": ["A learned potential took the relaxation's first steps, and DFT finished it. No distortion of lower symmetry was looked for, except any that an order of spins or orbitals brings, so the crystal may be unstable against one.", "The hull is built from a list of measured and predicted phases of these elements, in the same method. Most of those were relaxed by a learned potential and then loosely by DFT, which in a few left the potential's cell as it was.", "In our tests the cohesive energies of 22 transition metals missed by 0.4 eV per atom on average, and a compound carries its elements' errors in proportion.", "The states at the Fermi level are averaged over about 0.1 eV.", "The formation energy is relative to hcp Sc (ferromagnetic in r²SCAN, unlike the real metal; the moments lower that metal by about 40 meV per Sc atom), ferromagnetic fcc Co (lower in r²SCAN than its usual form) and hcp Zn.", "r²SCAN puts the magnetic metals Cr, Fe and Co too low in energy beside many of their compounds, so one that has been made can seem unstable, most of all where that element is among its competing phases. In our tests, the formation energies of CoSb, Co₂P, Zr₂Co, HfCo₂, FeGe, FeSi and Cr₃Si lay about 0.1 to 0.2 eV per atom above measured ones, but those of Pt's alloys with Cr or Fe (CrPt₃, FePt, FePt₃ and Fe₃Pt) lay about as far below.", "r²SCAN can give a metal moments that are too large, or that the real one lacks, and can choose the wrong order."], "caution": "Some of these results are doubtful; see the notes after them.", "structure": {"cell": {"a": 5.512, "b": 9.224, "c": 4.335}, "sites": [["Sc", "4c", 0, 0.1475, 0.25], ["Co", "8g", 0.2144, 0.421, 0.25], ["Zn", "4c", 0, 0.667, 0.25]], "relaxed_in": "r²SCAN", "before_relaxation": {"source": "a calculated one from the Open Quantum Materials Database", "space_group": "Cmcm", "cell": {"a": 5.746, "b": 8.593, "c": 4.317}, "sites": [["Sc", "4c", 0, 0.138, 0.25], ["Co", "8g", 0.2306, 0.3996, 0.25], ["Zn", "4c", 0, 0.6499, 0.25]]}}, "values": {"formation_energy_eV_per_atom": -0.131, "energy_above_hull_meV_per_atom": 127, "cohesive_energy_eV_per_atom": 3.87, "band_gap_eV": 0.0, "states_at_fermi_level_per_eV_per_atom": 0.52, "unenhanced_sommerfeld_coefficient_mJ_per_K2_per_mol_of_atoms": 1.24, "density_g_per_cm3": 6.88, "volume_Å3_per_atom": 13.77, "magnetic_order": "antiferromagnetic", "kind_of_order_is_decided_in_this_method": true, "net_moment_μB_per_formula_unit": 0.0, "dimensions_of_bonding": 3, "is_polar": false, "nearest_neighbours_Å": {"Co–Co": 2.36, "Co–Zn": 2.56, "Sc–Co": 2.62}, "neighbours": {"Sc": "8 Co (2 at 2.62, 4 at 2.75 and 2 at 2.79 Å) and 4 Zn at 2.76 Å [anticuboctahedron]", "Co": "3 Co (1 at 2.36 and 2 at 2.61 Å), 4 Zn (1 at 2.56, 2 at 2.60 and 1 at 2.82 Å) and 4 Sc (1 at 2.62, 2 at 2.75 and 1 at 2.79 Å)", "Zn": "8 Co (2 at 2.56, 4 at 2.60 and 2 at 2.82 Å) and 4 Sc at 2.76 Å [anticuboctahedron]"}, "shortest_distances_of_other_pairs_Å": {"Sc–Sc": 3.48, "Zn–Zn": 3.77}, "lowest_mixture_of_other_formulas": [{"formula": "Sc3Co8Zn", "space_group": "R3m", "share_of_atoms": 0.75, "formation_energy_eV_per_atom": -0.224, "structure_is_from": "OQMD"}, {"formula": "ScZn3", "space_group": "Pnma", "share_of_atoms": 0.25, "formation_energy_eV_per_atom": -0.359, "structure_is_by_analogy": true}], "energy_above_that_mixture_meV_per_atom": 127}, "notes_on_the_results": {"notes": ["Another structure of this formula, one built by analogy in space group Fm-3m, lies 47 meV per atom above the crystal.", "In its magnetic order, a distortion strains the crystal by up to 1.7% and shifts atoms by up to 0.04 Å, which is averaged out in the structure that is given."]}, "run_times": {"relaxation_and_ground_state": ["The learned potential PET-OMat, first guess at the structure, which DFT may not use (8 atoms): 9 s on 4 vCPUs (AMD EPYC).", "r²SCAN single point, 13 runs (8 atoms): from 8 s (90 k-points, spin-polarised) to 43 s (288 k-points, spin-polarised, light settings) on 4 vCPUs (Intel Xeon), summing to 4.8 min.", "r²SCAN single point, 17 runs (spin-polarised): from 10 s (16 atoms, 144 k-points, light settings) to 59 s (32 atoms, 96 k-points, light settings) on 16 vCPUs (Intel Xeon), summing to 6.4 min.", "r²SCAN relaxation, 4 runs (spin-polarised): from 10 s (8 atoms, 320 k-points, 3 steps) to 37 s (16 atoms, 180 k-points, 6 steps) on 16 vCPUs (Intel Xeon), summing to 95 s.", "r²SCAN single point (8 atoms, 288 k-points, spin-polarised, light settings): 69 s on 4 vCPUs (Intel Xeon).", "r²SCAN relaxation, with its SCF unconverged (8 atoms, 320 k-points, spin-polarised): 2.9 min on 16 vCPUs (Intel Xeon).", "r²SCAN relaxation (8 atoms, 320 k-points, spin-polarised, 2 steps): 3.7 min on 16 vCPUs (Intel Xeon).", "r²SCAN single point with band energies (16 atoms, 432 k-points, bands at 274 k-points, spin-polarised): 65 s on 16 vCPUs (Intel Xeon).", "Together these used 4.6 vCPU-hours."]}}